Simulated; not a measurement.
{"formula": "KCaTiBr6", "space_group": "C2/c", "property": "magnetic ground state among collinear orders", "method": {"name": "r²SCAN+U+rVV10 (U = 1.4 eV on Ti)", "program": "dft", "known_error": "On oxides and halides with a U in our tests, it told rightly whether a magnet has a net moment or is an antiferromagnet in 158 of 184, missed measured ordered moments by 0.3 μB on average, and gave an order to 10 of 11 that really have none. Its competing phases and elements may have used any of our builds. Put on one zero, their energies agreed within 0.13 meV per atom in nine of ten, but about one magnetic run in fifty ended in another state."}, "notes": ["The moments are spins alone, and a site's is that within a sphere whose radius is about 0.4 of its atom's shortest bond.", "The crystal's structure is within 0.1 Å of space group P-31c.", "In our tests on five chlorides and bromides, the gap in r²SCAN with a U was up to 1.5 eV too narrow.", "A U can give moments to a compound with one d electron that really has none, as it does the metal SrVO₃, and VO₂, whose ions really pair.", "With a U, an order of the d orbitals can distort a crystal far more than it really does."], "caution": "Some of these results are doubtful; see the notes after them.", "structure": {"cell": {"a": 7.158, "b": 12.295, "c": 13.565, "beta": 90.37}, "sites": [["K", "4a", 0, 0, 0], ["Ca", "4e", 0, 0.3327, 0.25], ["Ti", "4e", 0, 0.668, 0.25], ["Br", "8f", 0.1326, 0.4856, 0.8636], ["Br", "8f", 0.1635, 0.1918, 0.8638], ["Br", "8f", 0.2046, 0.1757, 0.3631]], "relaxed_in": "r²SCAN+U+rVV10 (U = 1.4 eV on Ti)", "starting_structure": "a calculated one from the Alexandria database"}, "values": {"magnetic_order": "ferromagnetic", "kind_of_order_is_decided_in_this_method": false, "net_moment_μB_per_formula_unit": 1.0, "magnetisation_T": 0.039, "site_moments_μB": {"Ti": 0.89}, "list_of_orders": [{"order": "parallel spins", "energy_meV_per_magnetic_atom": 0}, {"order": "spins opposed in none of the Ti–Ti pairs at 7.11 Å and half at 7.91 Å", "energy_meV_per_magnetic_atom": 0.0}, {"order": "spins opposed in half of the Ti–Ti pairs at 7.11 Å and all at 7.91 Å", "energy_meV_per_magnetic_atom": 0.1}, {"order": "spins opposed in half of the Ti–Ti pairs at 7.11 Å and half at 7.91 Å", "energy_meV_per_magnetic_atom": 0.1}, {"order": "spins opposed in all of the Ti–Ti pairs at 7.11 Å and none at 7.91 Å", "energy_meV_per_magnetic_atom": 0.4}]}, "ground_state": {"method": "r²SCAN+U+rVV10", "program": "dft", "energy_above_hull_meV_per_atom": 28}, "notes_on_the_results": {"notes": ["By their coarse meshes of k-points, the list's energies can be several meV off.", "The crystal's relaxation began in space group P-31c with 18 atoms in the primitive cell, and didn't keep that symmetry.", "The magnetic order is undecided, since the lowest states are too close to rank with confidence. One of them has opposed spins and no net moment, and the values are for another. The spins lie 7.1 Å or more apart and hardly couple, so they would be paramagnetic at all but the lowest temperatures.", "This is the lowest state found from ten collinear starts. The list's distances and energies, per Ti, are from rougher runs with fewer k-points, on the structure relaxed from parallel spins. In the rougher runs, an opposed order at +0.1 meV per Ti has a gap in r²SCAN+U+rVV10 that is 0.11 eV wider than parallel spins'. The list leaves out further states, from +0.1 up.", "The electrons with a U may settle in several states, and this is the lowest that a search found in this cell. The orbitals with a U have less symmetry than the starting structure, and the atoms were free to follow. A run that starts from free atoms' orbitals, with high parallel spins, ends instead in a metal. That lies 49 meV per atom above the lowest state that a search of the orbitals finds, with both on a starting guess that a learned potential had relaxed and DFT hadn't."]}}